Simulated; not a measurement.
{"formula": "Sc2ZrN2", "space_group": "Immm", "property": "relaxed structure and formation energy", "method": {"name": "r²SCAN", "program": "dft", "known_error": "On compounds other than oxides and halides in our tests, it missed measured formation enthalpies by 0.06 eV per atom and volumes by 1.6% on average. Its competing phases and elements may have used any of our builds. Put on one zero, their energies agreed within 0.13 meV per atom in nine of ten, but about one magnetic run in fifty ended in another state."}, "notes": ["A learned potential took the relaxation's first steps, and DFT finished it. No distortion of lower symmetry was looked for, except any that an order of spins or orbitals brings, so the crystal may be unstable against one.", "The hull is built from a list of measured and predicted phases of these elements, in the same method. Most of those were relaxed by a learned potential and then loosely by DFT, which in a few left the potential's cell as it was.", "In our tests the cohesive energies of 22 transition metals missed by 0.4 eV per atom on average, and a compound carries its elements' errors in proportion.", "The states at the Fermi level are averaged over about 0.1 eV.", "The formation energy is relative to hcp Sc (ferromagnetic in r²SCAN, unlike the real metal; the moments lower that metal by about 40 meV per Sc atom), ω-Zr (lower in r²SCAN than its usual form) and N₂ molecules.", "Our list of phases has no other structure of this formula, so none was compared."], "structure": {"cell": {"a": 3.223, "b": 4.477, "c": 9.833}, "sites": [["Sc", "4i", 0, 0, 0.3174], ["Zr", "2a", 0, 0, 0], ["N", "4j", 0.5, 0, 0.1652]], "relaxed_in": "r²SCAN", "before_relaxation": {"source": "a calculated one from the Alexandria database", "space_group": "Immm", "cell": {"a": 3.233, "b": 4.501, "c": 9.87}, "sites": [["Sc", "4i", 0, 0, 0.3176], ["Zr", "2a", 0, 0, 0], ["N", "4j", 0.5, 0, 0.1663]]}}, "values": {"formation_energy_eV_per_atom": -1.684, "energy_above_hull_meV_per_atom": 68, "cohesive_energy_eV_per_atom": 6.35, "band_gap_eV": 0.0, "states_at_fermi_level_per_eV_per_atom": 0.51, "unenhanced_sommerfeld_coefficient_mJ_per_K2_per_mol_of_atoms": 1.2, "density_g_per_cm3": 4.9, "volume_Å3_per_atom": 14.19, "magnetic_order": "none", "dimensions_of_bonding": 3, "is_polar": false, "nearest_neighbours_Å": {"Sc–N": 2.2, "Zr–N": 2.29}, "neighbours": {"Sc": "4 N (2 at 2.20 and 2 at 2.24 Å), 7 Sc (4 at 3.06, 2 at 3.22 and 1 at 3.59 Å) and 5 Zr (1 at 3.12 and 4 at 3.29 Å)", "Zr": "4 N at 2.29 Å, 10 Sc (2 at 3.12 and 8 at 3.29 Å) and 2 Zr at 3.22 Å", "N": "4 Sc (2 at 2.20 and 2 at 2.24 Å) and 2 Zr at 2.29 Å"}, "lowest_mixture_of_other_formulas": [{"formula": "Sc5ZrN6", "space_group": "C2/m", "share_of_atoms": 0.542, "formation_energy_eV_per_atom": -2.178, "structure_is_from": "Alexandria"}, {"formula": "Sc6N5", "space_group": "C2/m", "share_of_atoms": 0.284, "formation_energy_eV_per_atom": -2.002, "structure_is_from": "Alexandria"}, {"formula": "ScZr8", "space_group": "P6/mmm", "share_of_atoms": 0.174, "formation_energy_eV_per_atom": -0.02, "structure_is_by_analogy": true}], "energy_above_that_mixture_meV_per_atom": 68}, "notes_on_the_results": {"notes": ["Through its 4 N, Sc shares edges with 4 Sc and 1 Zr, and corners with 4 Sc (Sc–N–Sc 94 to 171°) and 6 Zr. Through its 4 N, Zr shares edges with 2 Sc and 2 Zr, and corners with 12 Sc.", "No lower state came from starting with parallel or opposed spins."]}, "run_times": {"relaxation_and_ground_state": ["The learned potential PET-MAD, first guess at the structure, which DFT may not use (5 atoms): 12 s on 4 vCPUs (Intel Xeon).", "r²SCAN single point, 8 runs: from 6 s (5 atoms, 135 k-points, spin-polarised) to 13 s (10 atoms, 240 k-points, spin-polarised, light settings) on 4 vCPUs (AMD EPYC), summing to 63 s.", "r²SCAN single point, 3 runs (10 atoms, spin-polarised, light settings): from 9 s (240 k-points) to 10 s (288 k-points) on 16 vCPUs (AMD EPYC), summing to 28 s.", "r²SCAN relaxation (5 atoms, 540 k-points, 6 steps): 11 s on 4 vCPUs (AMD EPYC).", "r²SCAN single point with band energies (5 atoms, 576 k-points, bands at 478 k-points): 10 s on 4 vCPUs (AMD EPYC).", "Together these used 14 vCPU-minutes."]}}